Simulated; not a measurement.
{"formula": "NaLa2SbO6", "space_group": "R-3", "property": "spin–orbit splittings at the band edges", "method": {"name": "r²SCAN with spin–orbit coupling", "program": "dft", "known_error": "In our tests on 11 semiconductors with no atom heavier than tellurium, r²SCAN's split-off energies were typically 5% under the measured ones (in Carrier and Wei, arXiv:cond-mat/0403409), while its gaps are usually too narrow, and its spin splittings have had only one test against measurement (Sakano et al., arXiv:1205.3005)."}, "notes": ["The bands, and so the gap, were made self-consistent with spin–orbit coupling, with no atom moved.", "The crystal has an inversion, which with time reversal keeps every level twofold, so no band's spins are split.", "Coordinates of k are in the reciprocal axes of the conventional cell.", "The remaining notes are on the crystal's structure and ground state.", "The gap in r²SCAN is typically 20 to 30% too narrow, by our tests."], "structure": {"cell": {"a": 5.875, "c": 13.801}, "sites": [["Na", "3a", 0, 0, 0], ["La", "6c", 0, 0, 0.2571], ["Sb", "3b", 0, 0, 0.5], ["O", "18f", 0.0499, 0.2967, 0.583]], "relaxed_in": "r²SCAN", "starting_structure": "a calculated one from the Alexandria database"}, "values": {"r²SCAN_gap_without_the_coupling_eV": 4.7, "r²SCAN_gap_with_the_coupling_eV": 4.71, "valence_top_at": "zone-boundary point k = (0.5, 0, 0.5)", "conduction_bottom_at": "Γ", "valence_spin_splitting_meV": 0, "valence_spin_splitting_coefficient_α_eV_Å": 0, "conduction_spin_splitting_meV": 0, "conduction_spin_splitting_coefficient_α_eV_Å": 0}, "ground_state": {"method": "r²SCAN", "program": "dft", "energy_above_hull_meV_per_atom": 30, "magnetic_order": "none"}, "notes_on_the_results": {"notes": ["Without the coupling, neither edge is a threefold level that lies clear of the other bands, so no split-off energy is given.", "The remaining notes are on the crystal's structure and ground state.", "The crystal lies 30 meV per atom above another structure of this formula, one from our own calculations in space group P2_1/c."]}, "run_times": {"this_property": ["r²SCAN+SOC single point with band energies (10 atoms, 4×4×4 k-mesh, with a search for the band edges over many further k-points): 9 s on 16 vCPUs (Intel Xeon)."]}}